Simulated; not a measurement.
{"formula": "Yb5Fe4Al17Si6", "space_group": "P4/mmm", "property": "relaxed structure and formation energy", "method": {"name": "r²SCAN", "program": "dft", "known_error": "On magnetic metals in our tests, it missed measured formation enthalpies by 0.08 eV per atom and volumes by 2% on average. Its competing phases and elements may have used any of our builds. Put on one zero, their energies agreed within 0.13 meV per atom in nine of ten, but about one magnetic run in fifty ended in another state."}, "notes": ["A learned potential took the relaxation's first steps, and DFT finished it. No distortion of lower symmetry was looked for, except any that an order of spins or orbitals brings, so the crystal may be unstable against one.", "The values with spin–orbit coupling rest on a further run, with no atom moved and the spins started along c. All the others leave it out.", "The hull is built from a list of measured and predicted phases of these elements, in the same method. Most of those were relaxed by a learned potential and then loosely by DFT, which in a few left the potential's cell as it was.", "In our tests the cohesive energies of 22 transition metals missed by 0.4 eV per atom on average, and a compound carries its elements' errors in proportion.", "The states at the Fermi level are averaged over about 0.1 eV.", "A label such as Yb1 counts that element's sites, in the structure's order.", "Our list of phases has no other structure of this formula, so none was compared.", "r²SCAN binds trivalent Yb too weakly, by about 0.6 eV for each Yb atom beyond its usual error, and divalent YbCl₂ by 0.4, in our tests against measurement. It also puts Yb's filled 4f levels too high, which narrows the gap of a compound of divalent Yb or closes it. r²SCAN puts the magnetic metals Cr, Fe and Co too low in energy beside many of their compounds, so one that has been made can seem unstable, most of all where that element is among its competing phases. In our tests, the formation energies of CoSb, Co₂P, Zr₂Co, HfCo₂, FeGe, FeSi and Cr₃Si lay about 0.1 to 0.2 eV per atom above measured ones, but those of Pt's alloys with Cr or Fe (CrPt₃, FePt, FePt₃ and Fe₃Pt) lay about as far below.", "r²SCAN can give a metal moments that are too large, or that the real one lacks, and can choose the wrong order."], "caution": "Some of these results are doubtful; see the notes after them.", "structure": {"cell": {"a": 11.427, "c": 3.975}, "sites": [["Yb", "1a", 0, 0, 0], ["Yb", "4n", 0.2564, 0.5, 0], ["Fe", "4l", 0.2953, 0, 0], ["Al", "1d", 0.5, 0.5, 0.5], ["Al", "4j", 0.207, 0.207, 0], ["Al", "4k", 0.3326, 0.3326, 0.5], ["Al", "8q", 0.1138, 0.3713, 0.5], ["Si", "2f", 0, 0.5, 0], ["Si", "4m", 0.1796, 0, 0.5]], "relaxed_in": "r²SCAN", "before_relaxation": {"source": "a calculated one from the Materials Project", "space_group": "P4/mmm", "cell": {"a": 11.582, "c": 4.021}, "sites": [["Yb", "1a", 0, 0, 0], ["Yb", "4n", 0.2581, 0.5, 0], ["Fe", "4l", 0.2962, 0, 0], ["Al", "1d", 0.5, 0.5, 0.5], ["Al", "4j", 0.2028, 0.2028, 0], ["Al", "4k", 0.329, 0.329, 0.5], ["Al", "8q", 0.1124, 0.3721, 0.5], ["Si", "2f", 0, 0.5, 0], ["Si", "4m", 0.18, 0, 0.5]]}}, "values": {"formation_energy_eV_per_atom": -0.296, "energy_above_hull_meV_per_atom": 90, "cohesive_energy_eV_per_atom": 3.98, "band_gap_eV": 0.0, "states_at_fermi_level_per_eV_per_atom": 0.39, "unenhanced_sommerfeld_coefficient_mJ_per_K2_per_mol_of_atoms": 0.93, "density_g_per_cm3": 5.49, "volume_Å3_per_atom": 16.22, "magnetic_order": "antiferromagnetic", "kind_of_order_is_decided_in_this_method": false, "net_moment_μB_per_formula_unit": 0.0, "formation_energy_with_spin_orbit_eV_per_atom": -0.303, "band_gap_with_spin_orbit_eV": 0.0, "states_at_fermi_level_with_spin_orbit_per_eV_per_atom": 0.53, "dimensions_of_bonding": 3, "is_polar": false, "nearest_neighbours_Å": {"Fe–Si": 2.34, "Fe–Al": 2.53, "Al–Al": 2.54, "Yb–Si": 2.86, "Yb–Al": 2.89}, "neighbours": {"Yb1": "8 Si at 2.86 Å and 4 Al at 3.34 Å", "Yb2": "12 Al (8 at 2.89 to 2.96 and 4 at 3.40 to 3.42 Å) and 1 Si at 2.93 Å", "Fe": "3 Si (1 at 2.34 and 2 at 2.39 Å) and 6 Al (4 at 2.53 and 2 at 2.57 Å)", "Al1": "4 Al at 2.71 Å and 8 Yb at 3.42 Å [distorted cuboctahedron]", "Al2": "2 Fe at 2.57 Å (136° apart), 6 Al (2 at 2.84 and 4 at 2.93 Å), 4 Si at 3.10 Å and 3 Yb (1 at 3.34 and 2 at 3.40 Å)", "Al3": "5 Al (2 at 2.54, 1 at 2.71 and 2 at 2.84 Å) and 4 Yb at 2.89 Å", "Al4": "2 Fe at 2.53 Å, 5 Al (2 at 2.54 to 2.60 and 3 at 2.93 to 2.94 Å), 3 Si (1 at 2.55 and 2 at 2.79 Å) and 2 Yb at 2.96 Å", "Si1": "2 Fe at 2.34 Å (180° apart), 8 Al at 2.79 Å and 2 Yb at 2.93 Å [cuboctahedron]", "Si2": "2 Fe at 2.39 Å, 6 Al (2 at 2.55 and 4 at 3.10 Å), 2 Yb at 2.86 Å and 2 Si at 2.90 Å"}, "shortest_distances_of_other_pairs_Å": {"Yb–Fe": 3.37, "Yb–Yb": 3.94, "Fe–Fe": 3.97}, "lowest_mixture_of_other_formulas": [{"formula": "YbFe3Al9", "space_group": "C2/m", "share_of_atoms": 0.5, "formation_energy_eV_per_atom": -0.318, "structure_is_by_analogy": true}, {"formula": "YbAl2Si2", "space_group": "P-3m1", "share_of_atoms": 0.361, "formation_energy_eV_per_atom": -0.403, "structure_is_from": "the Materials Project"}, {"formula": "Yb2AlSi2", "space_group": "P4/mbm", "share_of_atoms": 0.108, "formation_energy_eV_per_atom": -0.65, "structure_is_from": "the Materials Project"}, {"formula": "YbFe4Al8", "space_group": "I4/mmm", "share_of_atoms": 0.031, "formation_energy_eV_per_atom": -0.351, "structure_is_from": "the Materials Project"}], "energy_above_that_mixture_meV_per_atom": 90}, "measured": ["Measured: volume 16.50 Å³/atom (296 K, diffraction)."], "notes_on_the_results": {"notes": ["The formation energy is relative to fcc Yb, ferromagnetic bcc Fe, fcc Al and diamond Si.", "The relaxed crystal is itself among the listed phases, one from the Materials Project, and the Materials Project or the COD lists a sample in its space group.", "The magnetic order is undecided, since the lowest states are too close to rank with confidence."]}, "run_times": {"relaxation_and_ground_state": ["The learned potential PET-OMat, first guess at the structure, which DFT may not use (32 atoms): 14 s on 4 vCPUs (AMD EPYC).", "r²SCAN single point, 2 runs (32 atoms, 16 k-points, spin-polarised): 46 to 50 s each on 4 vCPUs.", "r²SCAN single point, 11 runs: from 10 s (32 atoms, 81 k-points, light settings) to 99 s (64 atoms, 90 k-points, spin-polarised) on 16 vCPUs (AMD EPYC), summing to 5.6 min.", "r²SCAN relaxation, 6 runs: from 18 s (32 atoms, 80 k-points, 4 steps) to 2.7 min (64 atoms, 54 k-points, spin-polarised, 7 steps) on 16 vCPUs (AMD EPYC), summing to 6.2 min.", "r²SCAN single point with band energies (64 atoms, 90 k-points, bands at 33 k-points, spin-polarised): 2.2 min on 16 vCPUs (AMD EPYC).", "r²SCAN single point with density of states (64 atoms, 36 k-points, 288-point k-mesh for the density of states, spin-polarised): 1.8 min on 16 vCPUs (AMD EPYC).", "r²SCAN+SOC single point with density of states (64 atoms, 36 k-points, 288-point k-mesh for the density of states): 11 min on 16 vCPUs (Intel Xeon).", "Together these used 7.3 vCPU-hours."]}}